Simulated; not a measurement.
{"material": "amorphous Al₆₂Si₃₁Hf₇ oxide", "family": "amorphous high-κ oxides", "design": {"base": "Al", "second": "Si", "second_percent": 31, "third": "Hf", "third_percent": 7, "fourth": null, "fourth_percent": 0, "nitrogen": 0}, "nominal_atomic_percent": {"Al": 23.05, "Hf": 2.6, "O": 62.83, "Si": 11.52}, "method": "One cell of this glass, which learned potentials quenched from the melt and DFT then relaxed. One cell's values scatter about the glass's. Springs kept the hot anions from pairing. So fast a quench leaves more disorder than a real glass has, and the composition may really crystallise or unmix. VASP then calculated the cells in r²SCAN+rVV10 at one k-point, without spin. A cell counts as relaxed if no force is over 0.15 eV/Å. A learned potential proposes how the ions follow a strain or a field, and directions in which it slides are pinned. That can leave one cell's modulus a fifth too high. The moduli are Voigt's averages, an upper bound. Neighbours are counted within 1.32 times the cation's usual distance to its three nearest anions, and their means are over the cations. The mean bond length averages each kind of bond's median. The formation energy is from the elements' crystals and molecules, whose runs had their own cutoff and k-meshes, with no correction. The electrons' responses are plain r²SCAN's. The spectrum is of independent electrons on a finer mesh, with the empty bands raised by HSE06's shift. Tauc's line is fitted where α is 30,000 to 200,000 per cm, and no gap is given where it ends well below the cells' lowest transitions. The index is at 633 nm, from ε∞ in a finite field, with that spectrum's dispersion.", "check_against_measurements": {"summary": "Against measurements on dense films and bulk glasses of oxides and oxynitrides, this method's mean error, and its root-mean-square error in a change, were: density 1% low and 5% (45 cases); Young's modulus 18% low and 21% (29 cases); index 1% high and 3% (34 cases); dielectric constant κ 3% low and 37% (76 cases); Tauc gap 13% low and 23% (31 cases, and 1 with no value). Over amorphous materials of all sorts, they were 1% high and 2% for 50 bond lengths, and 1% high and 13% for 53 coordination numbers. No formation energy or thermal conductivity was compared.", "properties": {"density": {"bar": "met", "least_change_taken_as_resolved": "12%"}, "Young's modulus": {"bar": "missed, with an error in a change of 21% (23% among films), against a bar of 11% and 64% for predicting no change", "least_change_taken_as_resolved": "26%"}, "refractive index": {"bar": "missed, with an error in a change of 4.1% among films, against a bar of 3.5% and 19% for predicting no change", "least_change_taken_as_resolved": "7%"}, "dielectric constant κ": {"bar": "missed, with an error in a change of 37% (45% among films), against a bar of 15% and 90% for predicting no change", "least_change_taken_as_resolved": "57%"}, "Tauc gap": {"bar": "missed, with an error in a change of 23%, against a bar of 9% and 39% for predicting no change", "least_change_taken_as_resolved": "26%"}, "mean bond length": {"bar": "missed, with an error in a change of 2.7% among films, against a bar of 2% and 22% for predicting no change", "least_change_taken_as_resolved": "4%"}, "mean coordination number": {"bar": "missed, with an error in a change of 13% (15% among films), against a bar of 10% and 69% for predicting no change", "least_change_taken_as_resolved": "17%"}}}, "atoms_in_the_cell": {"Al": 24, "Hf": 2, "O": 64, "Si": 12}, "density_g_per_cm3": 3.166, "youngs_modulus_gpa": 110.238, "mean_coordination": 4.263, "mean_bond_length_angstrom": 1.764, "formation_energy_ev_per_atom": -3.115, "static_dielectric_constant": 6.518, "refractive_index": 1.624, "tauc_gap_ev": 5.99, "bulk_modulus_gpa": 85.983, "shear_modulus_gpa": 42.85, "electronic_dielectric_constant": 2.6, "hse06_gap_between_levels_at_gamma_ev": 5.129, "failures": [], "structure_from_the_learned_potential": {"cubic_cell_side_angstrom": 10.765, "positions_angstrom": {"Al": [[6.563, 8.691, 7.051], [10.32, 6.308, 3.461], [2.881, 10.454, 4.027], [0.029, 3.584, 1.686], [1.506, 7.108, 1.413], [6.038, 10.621, 0.547], [0.09, 5.342, 6.653], [1.685, 4.658, 3.899], [8.925, 1.179, 0.491], [4.231, 8.147, 5.32], [8.31, 9.395, 9.719], [4.331, 8.271, 2.243], [6.529, 7.56, 1.096], [8.854, 5.537, 1.268], [0.007, 9.185, 5.135], [6.047, 0.711, 8.247], [6.983, 7.683, 3.972], [0.792, 8.364, 9.958], [4.679, 3.325, 4.208], [1.621, 3.149, 7.262], [7.087, 3.242, 9.806], [7.912, 10.708, 3.084], [5.65, 3.805, 7.298], [4.123, 5.917, 0.375]], "Hf": [[0.493, 1.185, 3.157], [9.594, 8.908, 1.726]], "O": [[3.281, 4.262, 4.275], [1.88, 4.8, 6.586], [10.614, 3.418, 6.759], [7.803, 8.925, 3.027], [4.209, 4.731, 7.524], [10.227, 1.946, 1.443], [2.837, 2.574, 0.74], [3.269, 7.284, 1.215], [2.59, 0.683, 2.536], [0.949, 8.523, 6.44], [9.706, 6.932, 1.803], [10.298, 1.807, 4.692], [1.162, 10.365, 4.351], [5.432, 9.062, 1.108], [5.709, 7.333, 2.793], [2.41, 1.945, 6.336], [8.114, 8.72, 7.967], [7.958, 6.237, 4.285], [7.93, 8.375, 0.395], [1.884, 9.088, 8.881], [9.685, 10.646, 2.783], [4.423, 0.727, 7.676], [9.458, 10.321, 10.727], [6.069, 8.305, 5.374], [3.619, 8.858, 3.719], [0.245, 5.395, 4.835], [0.908, 4.081, 0.159], [6.37, 4.18, 3.559], [8.628, 1.613, 6.651], [9.222, 9.9, 5.688], [6.274, 2.433, 8.4], [0.798, 8.724, 0.983], [9.963, 8.145, 9.285], [0.241, 5.27, 8.452], [4.981, 2.653, 5.894], [3.744, 6.521, 5.508], [7.989, 6.532, 9.086], [7.184, 5.831, 1.531], [8.431, 2.194, 9.992], [3.523, 9.054, 6.614], [5.812, 7.365, 7.916], [0.983, 6.6, 10.537], [6.831, 10.51, 6.91], [4.657, 2.309, 2.799], [5.601, 6.726, 10.446], [6.7, 3.472, 0.771], [6.55, 4.793, 6.125], [7.393, 0.667, 4.519], [7.437, 0.521, 1.476], [4.047, 0.436, 5.0], [9.633, 4.603, 2.498], [10.415, 8.095, 3.777], [2.005, 2.863, 8.919], [3.229, 4.874, 10.151], [9.44, 5.003, 10.54], [6.71, 10.456, 9.63], [8.644, 3.772, 5.047], [1.266, 5.964, 2.673], [2.613, 6.907, 7.81], [4.697, 4.982, 1.697], [9.572, 6.628, 6.867], [4.626, 0.788, 0.672], [1.124, 3.184, 2.993], [6.36, 4.709, 8.926]], "Si": [[8.095, 0.258, 5.911], [9.539, 2.664, 5.8], [9.054, 7.349, 8.175], [7.421, 4.78, 4.809], [2.406, 3.52, 10.295], [3.917, 1.373, 6.297], [2.238, 8.46, 7.42], [6.386, 6.329, 9.004], [6.188, 4.502, 1.876], [3.732, 1.622, 1.698], [0.154, 5.271, 9.994], [3.219, 5.75, 6.83]]}}, "structure_relaxed_by_dft": {"cubic_cell_side_angstrom": 10.746, "positions_angstrom": {"Al": [[6.54, 8.673, 7.04], [10.297, 6.301, 3.467], [2.875, 10.428, 4.017], [0.029, 3.576, 1.683], [1.498, 7.105, 1.418], [6.032, 10.6, 0.537], [0.081, 5.335, 6.639], [1.687, 4.653, 3.892], [8.922, 1.176, 0.474], [4.229, 8.128, 5.304], [8.306, 9.368, 9.695], [4.321, 8.254, 2.237], [6.522, 7.546, 1.097], [8.835, 5.527, 1.277], [0.004, 9.172, 5.134], [6.026, 0.7, 8.235], [6.975, 7.673, 3.963], [0.796, 8.376, 9.945], [4.676, 3.312, 4.202], [1.606, 3.136, 7.246], [7.074, 3.234, 9.786], [7.901, 10.703, 3.075], [5.649, 3.796, 7.288], [4.105, 5.911, 0.369]], "Hf": [[0.5, 1.182, 3.149], [9.573, 8.897, 1.72]], "O": [[3.28, 4.248, 4.274], [1.869, 4.791, 6.592], [10.585, 3.415, 6.753], [7.788, 8.917, 3.022], [4.202, 4.711, 7.515], [10.219, 1.938, 1.433], [2.823, 2.571, 0.741], [3.258, 7.28, 1.204], [2.596, 0.672, 2.523], [0.949, 8.513, 6.441], [9.69, 6.919, 1.806], [10.287, 1.79, 4.693], [1.161, 10.342, 4.345], [5.429, 9.05, 1.115], [5.696, 7.314, 2.794], [2.4, 1.938, 6.317], [8.092, 8.701, 7.95], [7.954, 6.226, 4.266], [7.922, 8.351, 0.391], [1.902, 9.098, 8.875], [9.671, 10.633, 2.78], [4.401, 0.721, 7.67], [9.453, 10.296, 10.703], [6.061, 8.283, 5.365], [3.613, 8.837, 3.715], [0.25, 5.377, 4.829], [0.908, 4.083, 0.161], [6.351, 4.176, 3.555], [8.604, 1.61, 6.646], [9.196, 9.877, 5.678], [6.259, 2.422, 8.384], [0.796, 8.721, 0.993], [9.954, 8.138, 9.254], [0.218, 5.284, 8.436], [4.98, 2.646, 5.885], [3.727, 6.509, 5.502], [7.985, 6.513, 9.067], [7.165, 5.818, 1.531], [8.428, 2.2, 9.963], [3.535, 9.035, 6.605], [5.795, 7.35, 7.907], [0.97, 6.606, 10.522], [6.805, 10.487, 6.894], [4.656, 2.307, 2.786], [5.594, 6.708, 10.435], [6.671, 3.456, 0.766], [6.554, 4.785, 6.125], [7.371, 0.682, 4.508], [7.434, 0.52, 1.458], [4.044, 0.439, 4.981], [9.614, 4.589, 2.502], [10.4, 8.082, 3.78], [1.984, 2.843, 8.902], [3.226, 4.861, 10.121], [9.416, 4.984, 10.532], [6.704, 10.429, 9.606], [8.627, 3.752, 5.017], [1.262, 5.951, 2.669], [2.614, 6.899, 7.812], [4.674, 4.979, 1.694], [9.546, 6.614, 6.827], [4.619, 0.789, 0.648], [1.128, 3.177, 2.99], [6.357, 4.693, 8.911]], "Si": [[8.07, 0.258, 5.9], [9.519, 2.654, 5.788], [9.044, 7.333, 8.148], [7.41, 4.771, 4.796], [2.393, 3.511, 10.273], [3.912, 1.37, 6.285], [2.245, 8.456, 7.418], [6.378, 6.315, 8.993], [6.165, 4.492, 1.87], [3.728, 1.615, 1.685], [0.144, 5.275, 9.98], [3.21, 5.735, 6.827]]}}, "run_times": ["melt and quench on the learned potential PET-MAD-S 1.6 (with VASP's single points, to correct its pressure), 6 runs (97 to 102 atoms): 2,826 to 8,153 s each on 4 vCPUs (AMD EPYC, Intel Xeon).", "r²SCAN+rVV10 relaxation in VASP, 6 runs (97 to 102 atoms): 194 to 546 s each on 16 vCPUs (AMD EPYC, Intel Xeon).", "r²SCAN response to a field in VASP, 4 runs (97 to 102 atoms): 421 to 845 s each on 16 vCPUs (AMD EPYC, Intel Xeon).", "r²SCAN response to a field in VASP (again, by damped steps, as the Born charges had missed their sum rule) (97 atoms): 847 s on 16 vCPUs (AMD EPYC).", "r²SCAN+rVV10 force constants in VASP, 4 runs (97 to 102 atoms): 328 to 511 s each on 16 vCPUs (AMD EPYC).", "r²SCAN+rVV10 elastic constants in VASP, 6 runs (97 to 102 atoms): 535 to 1,375 s each on 16 vCPUs (AMD EPYC, Intel Xeon).", "HSE06 levels in VASP, 4 runs (97 to 102 atoms): 68 to 185 s each on 16 vCPUs (AMD EPYC, Intel Xeon).", "r²SCAN optical spectrum in VASP, 4 runs (97 to 102 atoms): 282 to 601 s each on 16 vCPUs (AMD EPYC, Intel Xeon)."]}